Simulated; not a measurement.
{"formula": "Cu4NiSe4", "space_group": "I-42m", "property": "magnetocrystalline anisotropy and orbital moments", "method": {"name": "r²SCAN with spin–orbit coupling, in the projected form, by second variation, summed by tetrahedra", "program": "dft", "known_error": "On 20 ferromagnetic metals in our tests, given their measured structures and orders, it had the measured easy direction for 16 and the anisotropy constant within a factor of two for 10, but another order can reverse its sign. r²SCAN has no unique form for spins that can tilt. On 60 random magnets with small cells, in the DFT code but with smearing, older PAW data and coarser k-meshes, the spin–orbit part in its multicollinear form, which we trust less, differed from the projected form's by a median of 21%, and had the other sign for 6. In the projected form, second variation came within 10% of self-consistent runs for 56 of the 58 of those that had both."}, "notes": ["In the calculated order, spins are opposed in half of the Ni–Ni pairs at 5.51 Å and in half at 6.78 Å. The real crystal's pattern can be another.", "The anisotropy is for 0 K, and includes the dipolar energy. We haven't tested the orbital moments against measurements.", "An element's sites are numbered as they come in the structure.", "The remaining notes are on the crystal's structure and ground state.", "r²SCAN can give a metal moments that are too large, or that the real one lacks, and can choose the wrong order."], "caution": "The crystal's structure or ground state is in some doubt; see the notes after the results.", "values": {"anisotropy_constant_MJ_per_m3": 0.034, "anisotropy_energy_meV_per_magnetic_atom": 0.035, "easy_axis": "[0 −0.10 1]", "hard_axis": "[0 1 0.02]", "direction_is_clear_of_the_k_point_error": true, "orbital_moments_μB": {"spins along [0 −0.10 1]": {"Cu1": 0.01, "Cu2": 0.002, "Ni": 0.103}, "spins along a": {"Cu1": 0.005, "Cu2": 0.005, "Ni": 0.104}}}, "structure": {"cell": {"a": 5.506, "c": 11.111}, "sites": [["Cu", "4c", 0, 0.5, 0], ["Cu", "4e", 0, 0, 0.2424], ["Ni", "2a", 0, 0, 0], ["Se", "8i", 0.2464, 0.2464, 0.3755]], "relaxed_in": "r²SCAN", "starting_structure": "a calculated one from the Alexandria database"}, "ground_state": {"method": "r²SCAN", "program": "dft", "energy_above_hull_meV_per_atom": 48, "magnetic_order": "antiferromagnetic"}, "notes_on_the_results": {"notes": ["Spin–orbit coupling is added to the collinear state by second variation. In r²SCAN the spin moments within atomic spheres are Cu1 ±0.07 and 0.00; Cu2 ±0.04; Ni ±0.79; Se ±0.06 μB.", "The easiest direction is [0 −0.10 1]. Spins along a cost 0.0353 meV per magnetic atom more, and along [0 1 0.02], the hardest, 0.0683. The barrier between the first two is K = 0.0336 MJ/m³, to within about 0.0144 from the k-points and how they are summed. The order has less symmetry than the crystal, and this is for the domain whose spins are reversed by the shortest step along b and kept by that along a.", "In meV per magnetic atom, the energy along a less that along [0 −0.10 1] is made of +0.0200 from spin–orbit coupling in second variation with smearing, +0.0166 from removing the smearing and −0.0013 from the dipolar fields between the atoms (without a sample's shape). Half the change in each element's spin–orbit energy is Cu +0.0139, Ni +0.0265, Se −0.0205. That splits what two elements cause together equally between them, and would add up to the first part if second order were exact. The shares leave out what removing the smearing adds, so they are at best a rough guide to which element causes the anisotropy.", "Orbital moments are means over a site's atoms, projected on orthogonalised (Löwdin) atomic orbitals, in second variation, and positive where parallel to the atom's spin.", "The dipolar part is summed over the spin density of the run without spin–orbit coupling. It leaves out each atom's field on itself, taking an atom to be all the points that lie nearest to it.", "In its projected form, r²SCAN sees the spin density only along the direction that is being tested, so a tilt of the spins away from that direction has no exchange field.", "The finest k-mesh has 1,152 points. The directions' energies are summed on it by tetrahedra, which have no smearing but converge more slowly with the k-mesh. The density, the spin and orbital moments and the elements' shares have a Gaussian smearing of 0.1 eV. The PAW data and the cutoff, of 528 eV, are the defaults of the DFT code.", "The remaining notes are on the crystal's structure and ground state.", "In its magnetic order, a distortion shifts atoms by up to 0.01 Å, which is averaged out in the structure that is given."]}, "run_times": {"this_property": ["r²SCAN single point (18 atoms, 144 k-points, spin-polarised): 32 s on 16 vCPUs (Intel Xeon).", "NumPy and SciPy, dipolar sum over the spin density: 5 s on 16 vCPUs (Intel Xeon).", "r²SCAN single point with force-theorem magnetic anisotropy, continued from the converged state (18 atoms, 144 k-points, 1,152-point k-mesh for the non-self-consistent bands, spin-polarised): 6.0 min on 16 vCPUs (Intel Xeon).", "Together these used 1.8 vCPU-hours."]}}